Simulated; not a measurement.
{"property": "core-level binding energies and their shifts (XPS)", "surface": "Ru(0001), with a full layer of H in fcc hollows", "species": "HfCp(NMe2)3 ((cyclopentadienyl)tris(dimethylamido)hafnium), adsorbed whole. No atom of it is within bonding distance of the surface, and it has no ordinary hydrogen bond.", "structure_from": "r²SCAN+rVV10 in our DFT code relaxed it, after a search with a learned potential. It's the lowest structure found in which the adsorbate stays whole, but the search also met a lower product of a reaction. In that functional it lies at -1.05 eV from the clean slab and the free adsorbate.", "series": ["Core levels after adsorption of compounds of Hf on Ru(0001), with a full layer of H in fcc hollows, changing the ligands", "Core levels after adsorption of HfCp(NMe2)3 on Ru(0001), changing how the surface is ended"], "slab": "The slab was cut from the bulk crystal, with 4 atomic layers. The lowest 2 are held at the bulk's places. Here its cell has 64 Ru, 39 H, Hf, 11 C and 3 N in all, on 1.01 nm², which makes 0.99 of the added species per nm².", "definition": "A binding energy is the energy that takes one electron out of that atom's core shell, with the other electrons relaxed and the nuclei held, as in the main line of an X-ray photoelectron spectrum (XPS). It counts from the Fermi level. For a shift from a gas, the clean face's work function is added. A shift is this line less the other, so that a positive one is a higher binding energy. Its initial-state part is the change in the depth of the shell's Kohn–Sham level without a hole, and its final-state part is the rest, which is negative where the hole is better screened. Satellites, multiplets and vibrations are left out.", "method": "Plane-wave PAW DFT in VASP 6.6.1, in r²SCAN, RPBE and PBEsol, all on that one structure, with a cutoff of 450 eV, real-space projectors, Gaussian smearing of 0.15 eV, a shifted 3×3 mesh, and the Coulomb kernel cut off across the vacuum. The PAW files are Ru, H, Hf_sv_GW, C and N_GW. Each energy is the difference of two self-consistent total energies, with and without the hole (ΔSCF). The hole is spherical and has no spin, and the rest of the core is frozen. The runs have no spin. The electron goes to the Fermi level. Our own classical correction, for a charge and its mirror image with the calculated dipole, takes out the repulsion of the hole's periodic images. Charges are Bader's, from critic2, and count the hole's own. They're only a rough guide to a shift, since a hole makes its atom's basin swell, and the border between two atoms of one element moves easily. So a species' gain of Bader electrons overstates what the hole draws from the slab, most of all where its atom is bonded to the surface. A bond here is a distance within about 0.4 Å of the sum of two covalent radii.", "scale": "The calculation gives only differences, so each functional is made to match one measured line of each element, which no shift depends on: Hf 4f7/2 at 14.2 eV from the Fermi level in hafnium (as given by the X-Ray Data Booklet); N 1s at 405.52 eV in NH3 gas (as given by Jana and Herbert, 2023); C 1s at 290.84 eV in CH4 gas (as given by Wang and Chong, 2025); Ru 3d5/2 at 280 eV from the Fermi level in ruthenium (as given by the X-Ray Data Booklet).", "known_errors": "Our lab check was on faces of metals, clean and with atoms or small molecules. r²SCAN missed 19 measured shifts of the substrate's own top atoms by 0.07 eV on average, or 20% of their mean size (RPBE by 0.06 eV and PBEsol by 0.06 eV), and by 0.1 at most, and had the right sign in 15 of the 15 of 0.2 eV or more. It missed 34 binding energies by 0.20 eV on average, or 0.05% (RPBE by 0.26 eV and PBEsol by 0.27 eV), and by 0.7 at most. In a change of those from one species or surface to another it missed by 0.29 eV, or 23% of the changes' mean size. That met our own marks. It had no case like this one, with such a species on this sort of substrate, so these values' errors may be larger. A transition metal's own line in a compound is less sure: r²SCAN missed 6 measured shifts of Ti, Cr, Fe and Co between gases by 0.45 eV on average, or 18% (HSE06 by 0.30 eV). The scale of Hf is set in a metallic crystal, and carries over to other materials less well. On such scales r²SCAN's binding energies of gases were off from measurements by -0.1 to +0.1 eV for Sn, -1.2 to -0.3 eV for Ti, -1.1 to -0.3 eV for Cr, +0.3 to +0.4 eV for Fe and +0.2 to +0.9 eV for Co (at most 0.3%), and no other element was tested. A distance between such a line and another element's has that error too, and shifts between like compounds should be surer. On the molecules by which we chose the PAW files, r²SCAN's shifts differed on average from those of all-electron PySCF, whose whole core relaxes, by 0.04 eV for Hf (2%; 3 molecules; 0.25 eV in the final-state part alone), 0.04 eV for N (1%; 8 molecules; 0.02 eV in the final-state part alone), 0.05 eV for C (1%; 10 molecules; 0.03 eV in the final-state part alone) and 0.34 eV for Ru (5%; 3 molecules; 0.07 eV in the final-state part alone). In tests on Al, Cu or Ru, a line moved by 0.02 eV on average and 0.07 at most with the holes twice as far apart, at the same coverage (6 holes, in PBEsol); by 0.01 eV on average and 0.02 at most with a finer k-mesh (6 holes, in PBEsol); by 0.04 eV on average and 0.14 at most with a cutoff of 600 eV and exact projectors (6 holes, in r²SCAN). At the top of a tall species the holes' distance moved one by 0.11 eV. No thicker slab of a metal was tested. No shift of a surface species from a free molecule was checked against measurements, and such a one also has the error of the face's vacuum level. The lines are for this coverage, and include the field of the species in the other cells. In three PBEsol tests outside metals, a quarter of the coverage moved a line by 0.14 to 0.37 eV, or 14 to 27% of the species' change to the vacuum level. A line also depends on its structure: bonds 0.02 Å shorter moved one molecule's Hf 4f by 0.22 eV.", "substrate": {"about": "Its own lines are of a hole in a supercell of 96 atoms of the bulk crystal, at the slab's calculated lattice. The scales' crystals have lattices of their own, so even a pure metal's line can differ a little from the one that sets its scale.", "binding_energy_eV": {"Ru 3d5/2": {"r²SCAN": 279.99, "RPBE": 280.0, "PBEsol": 279.99}}, "clean_face's_work_function_eV": {"r²SCAN": 5.0, "RPBE": 4.84, "PBEsol": 5.03}, "work_function_with_the_species_in_r²SCAN_eV": 4.33}, "lines": [{"line": "Hf 4f7/2", "atom": "Hf1", "which_is": "Hf in HfCp(NMe2)3 (which has no bond to the surface), bonded to 3 N and 5 C", "atoms_like_it_with_itself": 1, "bond_lengths_ang": {"N": [2.05, 2.07, 2.07], "C": [2.48, 2.5, 2.5, 2.54, 2.54]}, "height_over_the_clean_face's_outermost_heavy_atom_ang": 4.6, "doubt": "The hole draws much of an electron from the slab, although its species has no bond to the surface. That state may be weak in a spectrum, whose main line would then lie higher.", "binding_energy_eV": {"r²SCAN": 15.16, "RPBE": 15.07, "PBEsol": null}, "why_null": {"PBEsol": "Its electrons didn't reach self-consistency."}, "shifts": [{"from": "free HfCp(NMe2)3's Hf bonded to 3 N and 5 C", "eV": {"r²SCAN": -0.28, "RPBE": -0.33}, "initial-state_part_in_r²SCAN_eV": 0.89, "final-state_part_in_r²SCAN_eV": -1.17}], "in_r²SCAN": {"bader_charge_without_and_with_the_hole_e": [2.28, 2.21], "species'_gain_of_bader_electrons_with_the_hole": 0.44, "correction_for_the_hole's_images_already_included_eV": -0.2}}, {"line": "N 1s", "atom": "N2", "which_is": "N in HfCp(NMe2)3 (which has no bond to the surface), bonded to 2 C and Hf", "atoms_like_it_with_itself": 3, "bond_lengths_ang": {"C": [1.45, 1.45], "Hf": [2.07]}, "height_over_the_clean_face's_outermost_heavy_atom_ang": 3.9, "binding_energy_eV": {"r²SCAN": 397.24, "RPBE": 397.3, "PBEsol": null}, "why_null": {"PBEsol": "Its electrons didn't reach self-consistency."}, "shifts": [{"from": "free HfCp(NMe2)3's N bonded to 2 C and Hf (the mean of 3 such atoms, at 402.88 eV in r²SCAN, which lie from 402.71 to 402.98)", "eV": {"r²SCAN": -0.63, "RPBE": -0.68}, "initial-state_part_in_r²SCAN_eV": 0.97, "final-state_part_in_r²SCAN_eV": -1.6}], "in_r²SCAN": {"bader_charge_without_and_with_the_hole_e": [-1.28, -1.19], "species'_gain_of_bader_electrons_with_the_hole": 0.3, "range_of_the_like_atoms'_initial-state_shifts_from_this_one_eV": [-0.26, 0.01], "correction_for_the_hole's_images_already_included_eV": -0.2}}, {"line": "C 1s", "atom": "C3", "which_is": "C in HfCp(NMe2)3 (which has no bond to the surface), bonded to 3 H and N", "atoms_like_it_with_itself": 6, "bond_lengths_ang": {"H": [1.09, 1.1, 1.1], "N": [1.45]}, "height_over_the_clean_face's_outermost_heavy_atom_ang": 3.8, "binding_energy_eV": {"r²SCAN": 284.84, "RPBE": 284.87, "PBEsol": null}, "why_null": {"PBEsol": "Its electrons didn't reach self-consistency."}, "shifts": [{"from": "free HfCp(NMe2)3's C bonded to 3 H and N", "eV": {"r²SCAN": -0.9, "RPBE": -0.96}, "initial-state_part_in_r²SCAN_eV": 0.63, "final-state_part_in_r²SCAN_eV": -1.53}], "in_r²SCAN": {"bader_charge_without_and_with_the_hole_e": [0.33, -0.75], "species'_gain_of_bader_electrons_with_the_hole": 0.31, "correction_for_the_hole's_images_already_included_eV": -0.15}}, {"line": "C 1s", "atom": "C4", "which_is": "C in HfCp(NMe2)3 (which has no bond to the surface), bonded to H, 2 C and Hf", "atoms_like_it_with_itself": 5, "bond_lengths_ang": {"H": [1.08], "C": [1.41, 1.42], "Hf": [2.5]}, "height_over_the_clean_face's_outermost_heavy_atom_ang": 5.3, "doubt": "With a hole in every cell the work function is under 2 eV, so the species probably draws too many electrons. In one such test, putting the holes twice as far apart cut those by 30%, and the line by 0.11 eV. The hole draws much of an electron from the slab, although its species has no bond to the surface. That state may be weak in a spectrum, whose main line would then lie higher.", "binding_energy_eV": {"r²SCAN": 284.61, "RPBE": 284.62, "PBEsol": null}, "why_null": {"PBEsol": "Its electrons didn't reach self-consistency."}, "shifts": [{"from": "free HfCp(NMe2)3's C bonded to H, 2 C and Hf", "eV": {"r²SCAN": -0.31, "RPBE": -0.37}, "initial-state_part_in_r²SCAN_eV": 0.75, "final-state_part_in_r²SCAN_eV": -1.06}], "in_r²SCAN": {"bader_charge_without_and_with_the_hole_e": [-0.21, -1.3], "species'_gain_of_bader_electrons_with_the_hole": 0.46, "range_of_the_like_atoms'_initial-state_shifts_from_this_one_eV": [-0.09, 0.06], "correction_for_the_hole's_images_already_included_eV": -0.21}}], "agreement_of_the_functionals": {"shifts_whose_sign_they_agree_on": 4, "shifts_whose_sign_they_disagree_on": 0, "their_mean_span": "0.06 eV, or 11% of the shifts' mean size"}, "structure": {"about": "In Å, with z along the outward normal. The atoms with lines are numbered, and the rest of the species and the slab's nearest atoms follow.", "cell_ang": [[10.788, 0.0, 0.0], [-5.394, 9.343, 0.0], [0.0, 0.0, 25.0]], "atoms": ["Hf1 0.00 0.00 0.00", "N2 -1.81 -0.72 -0.70", "C3 3.09 -0.19 -0.86", "C4 -1.11 2.15 0.65", "C 0.03 1.99 1.48", "C 1.18 2.10 0.66", "C 0.76 2.33 -0.67", "C -0.66 2.36 -0.68", "H 0.02 1.81 2.54", "H 2.20 2.01 1.00", "H 1.39 2.46 -1.53", "H -1.28 2.51 -1.55", "H -2.14 2.10 0.97", "C -1.17 -1.25 2.55", "N 0.01 -1.08 1.74", "C 1.21 -1.29 2.52", "H -1.23 -2.27 2.96", "H -1.18 -0.56 3.41", "H -2.08 -1.07 1.97", "H 2.10 -1.15 1.90", "H 1.27 -0.60 3.37", "H 1.24 -2.31 2.93", "C 1.89 -2.22 -0.79", "N 1.77 -0.78 -0.75", "H 0.91 -2.71 -0.76", "H 2.38 -2.55 -1.72", "H 2.48 -2.61 0.05", "H 3.63 -0.59 -1.73", "H 3.05 0.89 -0.97", "H 3.71 -0.43 0.02", "C -3.09 -0.07 -0.87", "C -2.01 -2.16 -0.70", "H -3.74 -0.22 0.00", "H -2.99 1.00 -1.04", "H -3.64 -0.48 -1.74", "H -1.08 -2.70 -0.50", "H -2.41 -2.51 -1.66", "H -2.73 -2.46 0.08", "H 2.66 8.06 -3.60", "H -2.76 8.06 -3.60", "H -4.11 5.71 -3.58", "H 4.01 5.72 -3.58", "H -4.09 1.07 -3.59", "H 1.31 1.05 -3.58", "H -1.40 1.05 -3.58", "H 4.00 1.07 -3.58", "H -0.05 3.39 -3.59", "H 2.65 3.39 -3.58", "H 5.35 -1.30 -3.58", "H -2.74 3.39 -3.57", "H -1.39 5.72 -3.58", "H 1.30 5.72 -3.58", "Ru 4.00 -0.50 -4.61", "Ru 6.69 -0.50 -4.61", "Ru -2.75 6.50 -4.62", "Ru 2.65 6.50 -4.61", "H -5.44 8.04 -3.56", "Ru -0.05 1.83 -4.62", "Ru 2.65 1.83 -4.61", "Ru -2.75 1.83 -4.61", "Ru -1.40 4.17 -4.61", "Ru 1.30 4.17 -4.61"]}, "run_times": ["the ground state of a slab in VASP, in PBEsol and then RPBE and then r²SCAN (118 atoms): 5,249 s on 16 vCPUs (Intel Xeon).", "a core hole of a slab in VASP, in PBEsol and then RPBE and then r²SCAN, 4 runs (118 atoms): 2,261 to 16,186 s each on 16 vCPUs (AMD EPYC, Intel Xeon)."]}